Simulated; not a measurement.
{"formula": "CsRb3Cl4", "space_group": "Pm-3m", "property": "Bader charges", "method": {"name": "r²SCAN+rVV10, with Bader's analysis of the density", "program": "our DFT code", "known_error": "In our tests on over 100 crystals, our DFT code's and VASP's mean charges of an element differed by 0.01 e in the median, and by about 0.3 e at most, in perchlorates, where our DFT code's match a calculation with all the electrons."}, "notes": ["A Bader charge is not an oxidation state: in a salt it's usually smaller, and in an alloy it also counts how the atoms share the space.", "Our own script averages the atoms' charges, and gives any maximum of the density on a bond between two like atoms of a non-metal or metalloid to those atoms.", "The remaining notes are on the crystal's structure and ground state.", "The gap of a halide in r²SCAN+rVV10 is typically 25 to 35% too narrow, by our tests."], "caution": "The crystal's structure or ground state is in some doubt; see the notes after the results.", "values": {"mean_charges_e": {"Cs": 0.84, "Rb": 0.86, "Cl": -0.85}, "mean_basin_volumes_Å3": {"Cs": 37.4, "Rb": 29.8, "Cl": 40.1}}, "structure": {"cell": {"a": 6.662}, "sites": [["Cs", "1a", 0, 0, 0], ["Rb", "3c", 0, 0.5, 0.5], ["Cl", "1b", 0.5, 0.5, 0.5], ["Cl", "3d", 0.5, 0, 0]], "relaxed_in": "r²SCAN+rVV10", "starting_structure": "a calculated one from the Open Quantum Materials Database"}, "ground_state": {"method": "r²SCAN+rVV10", "program": "our DFT code", "energy_above_hull_meV_per_atom": 26, "magnetic_order": "none"}, "notes_on_the_results": {"notes": ["The basins leave out 3% of the cell, where the density is under 0.001 electrons per bohr³.", "The remaining notes are on the crystal's structure and ground state.", "The crystal's relaxation began in space group Pm with 8 atoms in the primitive cell, and ended within 0.03 Å of the higher symmetry of space group Pm-3m.", "Another structure of this formula, one from Alexandria in space group Cmmm, lies 6 meV per atom below the crystal."]}, "run_times": {"this_property": ["Our DFT code, r²SCAN+rVV10 single point with Bader charges (8 atoms, 128 k-points): 39 s on 4 vCPUs (Intel Xeon)."]}}